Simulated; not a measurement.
{"formula": "SrAl2Si2O8", "space_group": "C2/c", "property": "Seebeck coefficient against doping and temperature", "of": {"carriers": "holes"}, "method": {"name": "Boltzmann equation at a constant relaxation time, on HSE06's bands with spin–orbit coupling, as our own script fitted them to its levels and r²SCAN's", "program": "The DFT code and BoltzTraP2 26.3.1", "known_error": "In our only tests with gaps over 1 eV in r²SCAN, on three oxides and TiCoSb, whose gaps reach 2.2 eV, it fell short of all 14 measured coefficients, typically by a third. Our checks add no k-points between the lines that a note describes, so a value can occasionally be off by several times what they show, above all where many bands cross near an edge, as in a supercell."}, "notes": ["Each mass is that of one parabolic band with as many holes and the same conductivity or Seebeck coefficient.", "The values without an axis are for grains of all orientations side by side. In so low a symmetry the axes are the conductivity's principal ones, which are found anew at each doping and temperature.", "While one sign of carrier conducts, the coefficient depends on how the relaxation time changes with energy, and not on its length. The second set of values has scattering in proportion to the density of states, which in doped crystals missed measurements by more, nearly always falling short, and sometimes had the wrong sign.", "Doping only moves the Fermi level in the static crystal's bands, which is crude at 10²¹ per cm³. Phonon drag and polarons are left out, and whether the crystal can be so doped or so heated isn't calculated.", "The remaining notes are on the crystal's structure and ground state.", "A real form can lie above another if it is made at high pressure or temperature. DFT can also misrank two forms, as r²SCAN puts rutile above anatase, and hcp Co above bcc.", "The gap in r²SCAN is typically 20 to 30% too narrow, by our tests."], "caution": "Some of these results are doubtful; see the notes after them.", "values": {"net_doping_per_cm3": [1e+18, 1e+19, 1e+20, 1e+21], "seebeck_coefficient_microvolt_per_K": {"300 K": [744, 545, 346, 138], "600 K": [782, 584, 385, 184], "900 K": [829, 630, 432, 237]}, "seebeck_coefficient_with_scattering_by_density_of_states_microvolt_per_K": {"300 K": [753, 554, 356, 149], "600 K": [794, 596, 397, 198], "900 K": [836, 638, 439, 243]}, "seebeck_coefficient_by_axis_microvolt_per_K": {"best conducting": {"300 K": [743, 545, 345, 135], "600 K": [775, 577, 378, 176], "900 K": [821, 622, 424, 230]}, "second": {"300 K": [756, 557, 358, 152], "600 K": [810, 612, 413, 215], "900 K": [863, 664, 466, 268]}, "third": {"300 K": [733, 534, 335, 130], "600 K": [770, 571, 372, 170], "900 K": [799, 600, 402, 202]}}, "conductivity_over_relaxation_time_1e18_per_ohm_m_s": {"300 K": [0.0024, 0.024, 0.24, 2.1], "600 K": [0.0015, 0.015, 0.15, 1.3], "900 K": [0.0011, 0.011, 0.11, 1.1]}, "conductivity_over_relaxation_time_by_axis_1e18_per_ohm_m_s": {"best conducting": {"300 K": [0.0046, 0.046, 0.46, 4.0], "600 K": [0.0027, 0.027, 0.27, 2.4], "900 K": [0.002, 0.02, 0.2, 1.9]}, "second": {"300 K": [0.0014, 0.014, 0.14, 1.3], "600 K": [0.001, 0.01, 0.1, 0.93], "900 K": [0.00091, 0.0091, 0.09, 0.86]}, "third": {"300 K": [0.0012, 0.012, 0.12, 0.98], "600 K": [0.00069, 0.0069, 0.068, 0.59], "900 K": [0.00048, 0.0048, 0.047, 0.43]}}, "fermi_level_below_the_valence_band_top_eV": {"300 K": [-0.19, -0.13, -0.07, 0.0], "600 K": [-0.41, -0.29, -0.17, -0.04], "900 K": [-0.64, -0.46, -0.28, -0.09]}, "conductivity_mass_in_electron_masses": {"300 K": [12, 12, 12, 14], "600 K": [19, 19, 19, 22], "900 K": [25, 25, 25, 27]}, "seebeck_mass_in_electron_masses": {"300 K": [7.0, 6.9, 6.8, 5.4], "600 K": [4.7, 4.7, 4.6, 4.2], "900 K": [4.5, 4.5, 4.5, 4.4]}, "highest_power_factor_over_relaxation_time_1e10_W_per_m_K2_s": {"300 K": 4.6, "600 K": 4.5, "900 K": 5.9}, "doping_at_that_power_factor_per_cm3": {"300 K": 5e+20, "600 K": 9e+20, "900 K": 1e+21}, "seebeck_coefficient_at_that_power_factor_microvolt_per_K": {"300 K": 199, "600 K": 198, "900 K": 237}, "gap_of_these_bands_eV": 6.54}, "structure": {"cell": {"a": 13.088, "b": 13, "c": 8.405, "beta": 99.95}, "sites": [["Sr", "8f", 0.1847, 0.2473, 0.202], ["Al", "8f", 0.0799, 0.3704, 0.5231], ["Al", "8f", 0.1332, 0.0728, 0.8863], ["Si", "8f", 0.0786, 0.1371, 0.5126], ["Si", "8f", 0.1416, 0.4237, 0.8992], ["O", "8f", 0.0461, 0.1319, 0.9948], ["O", "8f", 0.0545, 0.3742, 0.9923], ["O", "8f", 0.1078, 0.25, 0.4473], ["O", "8f", 0.1196, 0.0593, 0.3876], ["O", "8f", 0.1318, 0.4532, 0.3952], ["O", "8f", 0.1386, 0.1242, 0.6969], ["O", "8f", 0.1437, 0.3754, 0.7224], ["O", "8f", 0.2498, 0.3785, 0.0042]], "relaxed_in": "r²SCAN", "starting_structure": "a calculated one from the Materials Project"}, "ground_state": {"method": "r²SCAN", "program": "dft", "energy_above_hull_meV_per_atom": 9, "magnetic_order": "none"}, "notes_on_the_results": {"notes": ["The holes are so heavy that they may hop rather than move in bands, which the calculation assumes.", "The bands are r²SCAN's, corrected by a fit to HSE06's own levels at 34 k-points. Near the edges the fit misses a point that is left out of it by about 1 meV, on average.", "The bands have a gap of 6.54 eV, against a gap of 5.42 eV in r²SCAN with spin–orbit coupling.", "Within 0.3 eV of their top, the valence bands have maxima at the zone-boundary point k = (0, 1, 0) (one valley), at the zone-boundary point k = (0, 1, 0) (one valley, 0.02 eV lower), at the zone-boundary point k = (0.5, 0.5, 0) (one valley, 0.12 eV lower), at Γ (one valley, 0.18 eV lower) and further off at other points. Here k is in the reciprocal axes of the conventional cell. Valleys with a barrier of under 15 meV between them count as one. Where two bands cross, the interpolation can make the crossing look like a valley.", "The sums count the calculated bands' states within 1.2 eV of the band edges, with BoltzTraP2's limit on the Fermi function's argument (fd._FD_XMAX) set to 60. For the second set, our script finds the mean squared velocity at each energy in bins of 0.005 meV, on up to eight randomly shifted k-meshes.", "BoltzTraP2 interpolated the bands from 1,310 k-points that symmetry leaves distinct, and misses further points near the edges by about 1 meV. The crystal's lattice planes lie up to 9.2 Å apart, so each k-point near a band edge was put on a line of 16 across the zone, at right angles to those planes. As a check, the sums were repeated with lines of half as many, with other random shifts. That changes the given tables of Seebeck coefficients and conductivities by 1% or less, with a coefficient's size taken as at least 86 μV/K and at most 500.", "The highest power factor is sought among the dopings of 10¹⁷ to 10²¹ per cm³ that give the coefficient the carriers' own sign, and leave the Fermi level within 0.5 eV of the gap. At 900 K it is still rising at one of those limits.", "The remaining notes are on the crystal's structure and ground state.", "The crystal lies 9 meV per atom above another structure of this formula, one from OQMD in space group P2_1/c."]}, "run_times": {"this_property": ["r²SCAN+SOC single point with band energies, 5 runs (52 atoms, 18 k-points): from 28 s (bands at 4 k-points) to 1.8 min (bands at 42 k-points) on 16 vCPUs (AMD EPYC), summing to 6.4 min.", "Gaussian-process model of a hybrid's correction to the bands, 3 runs: 1 to 2 s each on 4 vCPUs (Intel Xeon), summing to 5 s.", "HSE06+SOC single point with band energies, 5 runs (52 atoms, 9 k-points, bands at 6 k-points, light settings): 7.5 to 9.2 min each on 8 vCPUs (AMD EPYC), summing to 42 min.", "r²SCAN+SOC single point with band energies, 21 runs (52 atoms, 18 k-points): from 2.3 min (bands at 57 k-points) to 9.3 min (bands at 58 k-points) on 16 vCPUs (Intel Xeon), summing to 99 min.", "BoltzTraP2, band interpolation and Boltzmann transport, 2 runs (52 atoms, 28 bands): 68 s (638 irreducible k-points) and 80 s (1,310 irreducible k-points) on 4 vCPUs (AMD EPYC).", "BoltzTraP2, band interpolation and search for valleys (52 atoms, 28 bands, 105 irreducible k-points): 8 s on 4 vCPUs (AMD EPYC).", "Together these used 34 vCPU-hours."]}}